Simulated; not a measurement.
{"formula": "FeGe", "space_group": "P6/mmm", "property": "pair of antisites", "of": {"defect": "Fe and Ge on each other's sites", "charge": 0}, "method": {"name": "r²SCAN supercell, relaxed in a fixed cell", "program": "dft", "known_error": "It wasn't checked against measurement; in seven tests a larger cell changed it by up to 0.34 eV, and may change it by more where the two atoms aren't neighbours or leave their sites."}, "notes": ["Two nearby atoms of unlike elements, from among Fe and Ge, were exchanged in an antiferromagnetic supercell of 48 atoms that repeats every 9.6 Å, and all atoms were relaxed in the fixed cell.", "An element's sites are numbered in the order in which the structure lists them.", "The remaining notes are on the crystal's structure and ground state.", "r²SCAN puts the magnetic metals Cr, Fe and Co too low in energy beside many of their compounds, so one that has been made can seem unstable, most of all where that element is among its competing phases.", "r²SCAN can give a metal moments that are too large, or that the real one lacks, and can choose the wrong order."], "caution": "The crystal's structure or ground state is in some doubt; see the notes after the results.", "values": {"energy_to_exchange_two_nearby_atoms_eV": 2.88}, "structure": {"cell": {"a": 4.986, "c": 4.087}, "sites": [["Fe", "3f", 0.5, 0, 0], ["Ge", "1a", 0, 0, 0], ["Ge", "2d", "1/3", "2/3", 0.5]], "relaxed_in": "r²SCAN", "starting_structure": "a calculated one from the Materials Project"}, "ground_state": {"method": "r²SCAN", "program": "dft", "energy_above_hull_meV_per_atom": 58, "magnetic_order": "antiferromagnetic", "kind_of_order_is_decided_in_this_method": false}, "notes_on_the_results": {"notes": ["The cheapest pair that stays exchanged is Fe–Ge1 (2.49 Å), whose exchange takes 2.88 eV.", "The mean distance to the atoms that were nearest to each site goes from 2.50 to 2.56 Å with Ge on Fe's site (5 Fe and 5 Ge, which end at 2.43 to 2.69 Å) and from 2.49 to 2.53 Å with Fe on Ge1's site (1 Ge and 5 Fe, which end at 2.44 to 2.60 Å).", "The exchanged atoms' moments: Fe −3.1 μB, against −2.3 on its own site. Each is counted in a sphere whose size follows the atom's shortest bond, so part of a change can come from that. It has a net moment of 0.32 μB.", "A learned potential (PET-OMat) gave DFT its first guesses, and looked for other minima only for other pairs. Also relaxed: Fe–Ge2 (4.32 Å), 0.14 eV lower on coarser k-points. Fe–Ge2 (2.50 Å) doesn't count, since on relaxing one of the two atoms goes back to its own site.", "The remaining notes are on the crystal's structure and ground state.", "The magnetic order is undecided, since the lowest states are too close to rank with confidence."]}, "run_times": {"this_property": ["The learned potential PET-OMat, relaxations of a supercell with an antisite pair, 2 runs (48 atoms): 34 s (2 defect positions) and 34 s (1 defect position) on 16 vCPUs (AMD EPYC).", "r²SCAN relaxation in a fixed cell, 5 runs (48 atoms, 3×3×3 k-mesh, spin-polarised): from 1.7 min (4 steps) to 12 min (17 steps) on 16 vCPUs (AMD EPYC), summing to 26 min.", "r²SCAN single point, 5 runs (spin-polarised): from 32 s (12 atoms, 864 k-points) to 6.0 min (48 atoms, 6×6×6 k-mesh) on 16 vCPUs (AMD EPYC), summing to 16 min.", "r²SCAN single point (12 atoms, 108 k-points, spin-polarised): 17 s on 4 vCPUs (AMD EPYC).", "r²SCAN single point, 2 runs (48 atoms, 6×6×6 k-mesh, spin-polarised): 4.9 to 5.7 min each on 32 vCPUs (AMD EPYC).", "Together these used 17 vCPU-hours.", "Its runs, timed or not, include those on the perfect crystal."]}}